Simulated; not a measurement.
{"formula": "FeNpTiO6", "space_group": "P4_2nm", "property": "relaxed structure and formation energy", "method": {"name": "r²SCAN+U (U = 2.5 eV on Fe and 1.4 eV on Ti)", "program": "dft", "known_error": "On oxides and halides with a U in our tests, it missed measured formation enthalpies by 0.03 eV per atom and volumes by 1% on average."}, "notes": ["A learned potential took the relaxation's first steps, and DFT finished it. No distortion of lower symmetry was looked for, except any that an order of spins or orbitals brings, so the crystal may be unstable against one.", "The values with spin–orbit coupling rest on a further run, with no atom moved and the spins started along c. All the others leave it out. With Pa to Cm we haven't tested the coupling's effect on the formation energy against measurement, and it can differ much between functionals and between programs.", "The hull is built from a list of measured and predicted phases of these elements, in the same method. Most of those were relaxed by a learned potential and then loosely by DFT, which in a few left the potential's cell as it was.", "The energies of the metals with a U, and of O₂, F₂ and Cl₂, each have a shift that is fitted to measured formation enthalpies.", "A label such as O1 counts that element's sites, in the structure's order.", "The formation energy is relative to Fe's fitted energy, α-Np, Ti's fitted energy and O₂'s fitted energy.", "Our list of phases has no other structure of this formula, so none was compared.", "A partly filled 5f shell has several states in r²SCAN, and a calculation can end in one that is up to 0.1 eV per atom above the lowest, with another gap and another ranking of the magnetic orders.", "The moments on neptunium are the spins alone, without the orbital moment, which opposes the spin and is usually as large or larger. The real moments on neptunium, and their order, may be quite different, or they may vanish.", "Neptunium has no stable isotope, so this crystal is radioactive.", "r²SCAN+U can choose the wrong magnetic order, or give one to a crystal that really has none."], "caution": "Some of these results are doubtful; see the notes after them.", "values": {"formation_energy_eV_per_atom": -2.829, "energy_above_hull_meV_per_atom": 75, "band_gap_eV": 0.83, "gap_is_direct": true, "least_direct_gap_eV": 0.83, "density_g_per_cm3": 6.81, "volume_Å3_per_atom": 11.83, "magnetic_order": "antiferromagnetic", "kind_of_order_is_decided_in_this_method": true, "net_moment_μB_per_formula_unit": 0.0, "formation_energy_with_spin_orbit_eV_per_atom": -2.86, "band_gap_with_spin_orbit_eV": 0.75, "dimensions_of_bonding": 3, "is_polar": true, "nearest_neighbours_Å": {"Ti–O": 1.95, "Np–O": 2.05, "Fe–O": 2.08}, "neighbours": {"Fe": "6 O (2 at 2.08, 2 at 2.09 and 2 at 2.14 Å) [FeO₆ octahedron, angles 76 to 100°]", "Np": "6 O (2 at 2.05, 2 at 2.07 and 2 at 2.11 Å) [NpO₆ octahedron, angles 74 to 100°]", "Ti": "6 O (4 at 1.95 and 2 at 2.01 Å) [TiO₆ octahedron, angles 82 to 98°]", "O1": "1 Ti at 1.95 Å, 1 Fe at 2.08 Å and 1 Np at 2.11 Å", "O2": "1 Ti at 2.01 Å, 1 Np at 2.05 Å and 1 Fe at 2.14 Å", "O3": "1 Ti at 1.95 Å, 1 Np at 2.07 Å and 1 Fe at 2.09 Å"}, "shortest_distances_of_other_pairs_Å": {"Fe–Np": 3.07, "Np–Ti": 3.16, "Fe–Ti": 3.21}, "lowest_mixture_of_other_formulas": [{"formula": "Np2O5", "space_group": "C2/c", "share_of_atoms": 0.389, "formation_energy_eV_per_atom": -3.421, "structure_is_from": "the Materials Project"}, {"formula": "TiO2", "space_group": "I4_1/amd", "share_of_atoms": 0.333, "formation_energy_eV_per_atom": -3.301, "structure_is_from": "the Materials Project"}, {"formula": "Fe2O3", "space_group": "R-3c", "share_of_atoms": 0.278, "formation_energy_eV_per_atom": -1.703, "structure_is_from": "the Materials Project"}], "energy_above_that_mixture_meV_per_atom": 75}, "structure": {"cell": {"a": 4.749, "c": 9.439}, "sites": [["Fe", "2a", 0, 0, 0], ["Np", "2a", 0, 0, 0.3257], ["Ti", "2a", 0, 0, 0.6603], ["O", "4c", 0.1899, 0.1899, 0.5041], ["O", "4c", 0.1954, 0.1954, 0.8209], ["O", "4c", 0.209, 0.209, 0.164]], "relaxed_in": "r²SCAN+U (U = 2.5 eV on Fe and 1.4 eV on Ti)", "before_relaxation": {"source": "a calculated one from the Alexandria database", "space_group": "P4_2nm", "cell": {"a": 4.832, "c": 9.427}, "sites": [["Fe", "2a", 0, 0, 0], ["Np", "2a", 0, 0, 0.3298], ["Ti", "2a", 0, 0, 0.6682], ["O", "4c", 0.1874, 0.1874, 0.505], ["O", "4c", 0.1952, 0.1952, 0.8212], ["O", "4c", 0.2085, 0.2085, 0.1705]]}}, "notes_on_the_results": {"notes": ["Through its 6 O, Fe shares edges with 1 Np and 1 Ti, and corners with 4 Np and 4 Ti. Through its 6 O, Np shares edges with 1 Fe and 1 Ti, and corners with 4 Fe and 4 Ti. Through its 6 O, Ti shares edges with 1 Fe and 1 Np, and corners with 4 Fe and 4 Np.", "The TiO₂ in the mixture lies 8 meV per atom below its usual form, which is in space group P4_2/mnm (COD 9001681).", "Occupations of the d shells' natural orbitals, out of 1 for each spin, with U = 2.5 eV on Fe and 1.4 eV on Ti: Fe, majority 1.00 × 2, 0.99, 0.98 × 2 and minority 0.86, 0.13, 0.11, 0.04 × 2; Ti, majority 0.30, 0.29, 0.18, 0.16, 0.15 and minority 0.29 × 2, 0.16, 0.15, 0.14.", "The electrons with a U may settle in several states, and this is the lowest that a search found in this cell.", "The band gap is direct, at a point near k = (0.24, 0.24, 0). The valence bands are as high at X, to within 0.01 eV. r²SCAN puts the filled 5f levels of neptunium too high and the empty ones too low, so the real gap may be much wider than r²SCAN's, as it was by 1.5 to 2 eV in our tests of three dioxides. Here k is in the reciprocal axes of the conventional cell."]}, "run_times": {"relaxation_and_ground_state": ["The learned potential PET-OMat, first guess at the structure, which DFT may not use (18 atoms): 9 s on 4 vCPUs (AMD EPYC).", "r²SCAN+U single point, 13 runs (18 atoms): from 35 s (75 k-points, spin-polarised) to 3.0 min (192 k-points, spin-polarised) on 4 vCPUs (Intel Xeon), summing to 21 min.", "r²SCAN+U single point, 14 runs (spin-polarised): from 54 s (36 atoms, 75 k-points, light settings) to 1.9 min (36 atoms, 54 k-points, light settings) on 16 vCPUs (Intel Xeon), summing to 18 min.", "r²SCAN+U search for the lowest filling of the orbitals, 2 runs (18 atoms, 18 k-points, spin-polarised, light settings): 26 s to 3.1 min each on 4 vCPUs (Intel Xeon).", "r²SCAN+U relaxation, 4 runs (spin-polarised): from 2.2 min (36 atoms, 75 k-points, 2 steps) to 4.8 min (36 atoms, 32 k-points, 6 steps) on 16 vCPUs (Intel Xeon), summing to 15 min.", "r²SCAN+U single point with band energies, 3 runs (18 atoms, spin-polarised): from 41 s (64 k-points, bands at 20 k-points) to 2.5 min (200 k-points, bands at 105 k-points) on 16 vCPUs (Intel Xeon), summing to 4.5 min.", "r²SCAN+U+SOC single point with band energies (18 atoms, 64 k-points, bands at 20 k-points): 2.4 min on 16 vCPUs (Intel Xeon).", "Together these used 12 vCPU-hours."]}}